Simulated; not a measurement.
{"formula": "TiO", "space_group": "C2/m", "property": "vacancy", "of": {"defect": "O vacancy", "site": ["O", "4i", 0.1753, 0, 0.3234], "charge": 0}, "method": {"name": "r²SCAN+U (U = 1.4 eV on Ti) supercell, relaxed in a fixed cell", "program": "dft"}, "notes": ["It is in an antiferromagnetic supercell of 100 atoms that repeats every 9.5 Å.", "The crystal is a metal, so the vacancy's electrons weren't started on chosen atoms, where a U might hold them.", "With a U, the energy of elemental O has a shift that is fitted to measured formation enthalpies.", "In the compound the chemical potential of O is at most its element's, and wherever it is lower, the vacancy costs less by as much.", "This functional tends to spread electrons and holes that may really be localised, with a distortion and a deep level, and no starting structure was made to localise a single one.", "Only the neutral defect was calculated, though in a crystal with a gap a charged one may cost less.", "An element's sites are numbered in the order in which the structure lists them.", "The remaining notes are on the crystal's structure and ground state.", "A real form can lie above another if it is made at high pressure or temperature. DFT can also misrank two forms, as r²SCAN puts rutile above anatase, and hcp Co above bcc.", "r²SCAN+U can choose the wrong magnetic order, or give one to a crystal that really has none.", "A U can give moments to a compound with one d electron that really has none, as it does the metal SrVO₃, and VO₂, whose ions really pair."], "caution": "The crystal's structure or ground state is in some doubt; see the notes after the results.", "structure": {"cell": {"a": 9.487, "b": 4.188, "c": 5.884, "beta": 107.88}, "sites": [["Ti", "2a", 0, 0, 0], ["Ti", "4i", 0.3375, 0, 0.6697], ["Ti", "4i", 0.3565, 0, 0.1693], ["O", "2d", 0, 0.5, 0.5], ["O", "4i", 0.1753, 0, 0.3234], ["O", "4i", 0.1778, 0, 0.8497]], "relaxed_in": "r²SCAN+U (U = 1.4 eV on Ti)", "starting_structure": "a measured one from the Crystallography Open Database"}, "values": {"formation_energy_with_its_atom_put_in_its_element_eV": 6.41, "the_same_with_no_atom_moved_eV": 6.54, "element_as": "O₂'s fitted energy", "change_of_net_moment_muB": null}, "ground_state": {"method": "r²SCAN+U", "program": "dft", "energy_above_hull_meV_per_atom": 19, "magnetic_order": "antiferromagnetic"}, "notes_on_the_results": {"notes": ["Of the sites that DFT relaxed, the cheapest is O2.", "Relaxing moves the nearest atoms: 5 Ti by between 0.18 Å inwards and 0.03 Å outwards.", "It has a net moment of 0.21 μB. This cell's electrons don't divide between the spins in whole numbers, as a lone defect's would, so its moment is unsure. The crystal's gap in r²SCAN+U is 0.08 eV, and the vacancy leaves 0.3 electrons in the conduction band or near it, and 0.3 holes in the valence band or near it.", "A learned potential (PET-OMat) gave DFT its first guesses, and found no other low minimum by pushing the atoms around this vacancy. Also relaxed: O3, 0.20 eV higher (its largest move is Ti's 0.16 Å); O1, 0.56 eV higher (its largest move is Ti's 0.05 Å).", "The remaining notes are on the crystal's structure and ground state.", "Another structure of this formula, one from the Materials Project in space group P-62m, lies 6 meV per atom below the crystal.", "The lowest calculated mixture of competing phases rests on the fitted energy of Ti, with which that metal's compounds are usually off by 0.1 eV for each of its atoms, and seldom by over 0.3. Alloys and other metal-rich compounds of Ti are left out in r²SCAN+U, and one of them might lower the mixture."]}, "run_times": {"this_property": ["The learned potential PET-OMat, relaxations of a supercell with a vacancy (99 atoms, 3 defect positions): 52 s on 16 vCPUs (AMD EPYC).", "r²SCAN+U relaxation in a fixed cell, 4 runs (20 k-points, spin-polarised): from 5.7 min (100 atoms, 5 steps) to 9.2 min (99 atoms, 5 steps) on 16 vCPUs (AMD EPYC), summing to 28 min.", "r²SCAN+U single point, 5 runs (spin-polarised): from 12 s (20 atoms, 100 k-points) to 4.5 min (99 atoms, 20 k-points) on 16 vCPUs (AMD EPYC), summing to 14 min.", "r²SCAN+U single point (99 atoms, 144 k-points, spin-polarised): 11 min on 32 vCPUs (AMD EPYC).", "Together these used 17 vCPU-hours.", "Its runs, timed or not, include those on the perfect crystal, but not any shared ones behind its element's energy."]}}